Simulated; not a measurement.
{"formula": "K2PbUS4", "space_group": "P2/m", "property": "refractive index and optical absorption", "method": {"name": "r²SCAN+rVV10 by independent particles, moved to HSE06's gap, without excitons, local fields, phonons or spin–orbit coupling", "program": "dft", "known_error": "We have no test on magnets, and in our tests on 54 other crystals with direct gaps over 1.2 eV, it missed the refractive index measured below the gap by 3% on average."}, "notes": ["Spin–orbit coupling, which is left out, splits a partly filled f shell, and may change the gap and this spectrum markedly.", "The onsets share the error of HSE06's gap. We have no test on such magnets, and in our tests on four magnetic dioxides of actinides HSE06 missed the measured gap by 0.3 eV on average.", "The remaining notes are on the crystal's structure and ground state.", "A partly filled 5f shell has several states in r²SCAN, and a calculation can end in one that is up to 0.1 eV per atom above the lowest, with another gap and another ranking of the magnetic orders.", "The ground state's moments on uranium are the spins alone, without the orbital moments that spin–orbit coupling brings. The real moments on uranium, and their order, may be quite different, or they may vanish.", "r²SCAN puts the filled 5f levels of uranium too high and the empty ones too low, so the real gap may be much wider than r²SCAN's.", "r²SCAN+rVV10 can choose the wrong magnetic order, or give one to a crystal that really has none."], "caution": "Some of these results are doubtful; see the notes after them.", "values": {"refractive_index_at_long_wavelengths": 2.25, "electronic_permittivity": 5.06, "refractive_index_at_589_nm": 2.36, "refractive_index_at_589_nm_by_polarisation": {"nearly perpendicular to the ab plane": 2.19, "at 5° from a": 2.42, "along b": 2.46}, "birefringence_at_long_wavelengths": 0.2, "birefringence_at_589_nm": 0.272, "abbe_number": null, "onset_of_direct_absorption_at_1_per_μm_eV": 2.71, "onset_above_band_gap_eV": 0.25, "onset_of_direct_absorption_at_10_per_μm_eV": 3.14, "direct_absorption_at_589_nm_per_μm": 0, "efficiency_of_an_ideal_solar_cell_0.5_μm_thick_by_direct_absorption_percent": 7.1}, "structure": {"cell": {"a": 7.289, "b": 4.168, "c": 7.562, "beta": 108.07}, "sites": [["K", "1a", 0, 0, 0], ["K", "1e", 0.5, 0.5, 0], ["Pb", "1f", 0, 0.5, 0.5], ["U", "1g", 0.5, 0, 0.5], ["S", "2m", 0.2654, 0, 0.7104], ["S", "2n", 0.283, 0.5, 0.294]], "relaxed_in": "r²SCAN+rVV10", "starting_structure": "a calculated one from the Alexandria database"}, "ground_state": {"method": "r²SCAN+rVV10", "program": "dft", "energy_above_hull_meV_per_atom": 0, "magnetic_order": "antiferromagnetic", "kind_of_order_is_decided_in_this_method": false}, "notes_on_the_results": {"notes": ["Every transition is moved up by 1.62 eV, which makes the least direct gap 2.56 eV, as in HSE06. The band gap in HSE06 is 2.46 eV, and without phonons nothing is absorbed between the two.", "The transition across r²SCAN+rVV10's least direct gap is forbidden or nearly so: its Kane energy 2|p|²/m is under 0.01 eV. The first transition at that point whose mean Kane energy is 1 eV or more lies 2.83 eV higher.", "Some polarisation reaches 1 per μm at 2.65 eV, and at 3.47 eV all of them do, a spread of 0.81 eV. The first polarisation lies along b and the last nearly perpendicular to the ab plane, 90° apart. In between, the strongest absorption falls back to 2.0 per μm, at 3.04 eV.", "Up to 10 eV, the mean ε₂, smoothed by 0.1 eV, has peaks of 2.0 at 3.2 eV, 9.2 at 6.1 eV and 9.7 at 7.2 eV.", "The mean index rises by 0.1151 from 656 to 486 nm, for an Abbe number of 11.8, which doesn't count, since the crystal absorbs at or near those wavelengths.", "Sunlight (AM1.5G) offers 6.7 mA/cm² above the band gap of 2.46 eV, of which a film 500 nm thick on a mirror, with no reflection at its front, absorbs 3.6 by direct transitions. With only the radiative loss of a perfect absorber with that gap, a film's efficiency would be 7.1%. That is as uncertain as the absorption near the edge.", "The shift exceeds the gap that it corrects, so the strength of the absorption near the edge is uncertain. Where that absorption is strong, the index is uncertain too, even at long wavelengths. In a magnet one shift for all transitions is crude, and those within an ion's own shell, which colour many such crystals, are missing. With Pb and uranium, spin–orbit coupling could lower the edge by anything from almost nothing to about 1.2 eV, and no value from this spectrum is corrected for that. If p, d or f levels of Pb and uranium form a band edge, spin–orbit coupling mixes them, which can brighten a weak or forbidden transition, though not one that parity forbids, and can shrink the spread between polarisations. r²SCAN+rVV10 misplaces the f levels of uranium, so the transitions from or to them are unreliable.", "The remaining notes are on the crystal's structure and ground state.", "The magnetic order is undecided, since the lowest states are too close to rank with confidence."]}, "run_times": {"this_property": ["HSE06 single point with band energies, 2 runs (16 atoms, 18 k-points, bands at 7 k-points, spin-polarised): 10 to 22 min each on 16 vCPUs.", "PBEsol+U single point, 2 runs (16 atoms, 6 k-points, spin-polarised): 14 s to 1.7 min each on 4 vCPUs (Intel Xeon).", "PBEsol+U search for the lowest filling of the orbitals (16 atoms, 6 k-points, spin-polarised, light settings): 7.8 min on 4 vCPUs (Intel Xeon).", "r²SCAN+rVV10 single point with independent-particle optics, 2 runs (16 atoms, 100 k-points, spin-polarised): 1.7 min (1 k-point for the optics, 49 empty bands) and 15 min (103 empty bands, k·p interpolation between the k-points) on 16 vCPUs (Intel Xeon).", "Together these used 14 vCPU-hours."]}}